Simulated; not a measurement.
{"formula": "Tl5Te2Cl", "space_group": "I4/mcm", "property": "band gap", "method": {"name": "HSE06, without phonons or spin–orbit coupling, but for the values that name the coupling", "program": "dft"}, "notes": ["The change that spin–orbit coupling makes to the gap is from HSE06 made self-consistent with it.", "In our tests on five halides of Tl or Pb, HSE06's gap with the coupling was 0.4 to 1.0 eV narrower than the measured one.", "Coordinates of k are in the reciprocal axes of the conventional cell.", "The remaining notes are on the crystal's structure and ground state.", "The ground state's two gaps alone don't show whether spin–orbit coupling has inverted the bands."], "caution": "Some of these results are doubtful; see the notes after them.", "structure": {"cell": {"a": 8.999, "c": 12.658}, "sites": [["Tl", "4c", 0, 0, 0], ["Tl", "16l", 0.1487, 0.6487, 0.1564], ["Te", "8h", 0.3448, 0.8448, 0], ["Cl", "4a", 0, 0, 0.25]], "relaxed_in": "r²SCAN+rVV10", "starting_structure": "a calculated one from the Materials Cloud three-dimensional crystals database, as copied in the data set Massive Atomic Diversity"}, "values": {"band_gap_eV": 0.22, "gap_type": "indirect, but nearly direct", "valence_top_at": "Γ", "conduction_bottom_at": "zone-boundary point k = (0, 0, 1)", "least_direct_gap_eV": 0.24, "least_direct_gap_at": "Γ", "band_gap_with_spin_orbit_eV": 0.09, "least_direct_gap_with_spin_orbit_eV": 0.1}, "ground_state": {"method": "r²SCAN+rVV10", "program": "dft", "energy_above_hull_meV_per_atom": 8, "band_gap_eV": 0.12, "band_gap_with_spin_orbit_eV": 0.07, "magnetic_order": "none"}, "notes_on_the_results": {"notes": ["In so narrow a gap the coupling may have inverted the bands, which this calculation doesn't check.", "The remaining notes are on the crystal's structure and ground state.", "Another structure of this formula, one built by analogy with a form of Tl₅Se₂Cl, in space group P4/ncc, lies 6 meV per atom below the crystal."], "on_the_method": {"known_error": "In our tests on 27 semiconductors to which it gave under 1 eV, HSE06 missed the measured gap by 0.2 eV on average."}}, "run_times": {"this_property": ["HSE06 single point with band energies, 5 runs (16 atoms): from 27 s (2×2×2 k-mesh, bands at 3 k-points) to 51 s (3×3×3 k-mesh, bands at 3 k-points) on 16 vCPUs (AMD EPYC), summing to 3.3 min.", "HSE06 single point (16 atoms, 2×2×2 k-mesh): 12 s on 16 vCPUs (AMD EPYC).", "HSE06+SOC single point with band energies, 3 runs (16 atoms, 3×3×3 k-mesh, bands at 3 k-points): 7.5 to 8.2 min each on 16 vCPUs (AMD EPYC), summing to 24 min.", "Together these used 7.3 vCPU-hours."]}}